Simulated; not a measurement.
{"formula": "LaMgPt", "space_group": "P-62m", "property": "orbital make-up of the electronic states", "method": {"name": "r²SCAN, with Löwdin's projections of the states", "program": "our DFT code", "known_error": "In our tests on 61 crystals, our DFT code and VASP agreed within 0.05 eV on a centre and 1 point on a share nine times in ten, but another choice of orbitals often changes a share by 10 to 60% of itself, and typically moves a centre by 0.1 eV, or by 0.3 for an early metal's d and 0.7 for a metal's p."}, "notes": ["Our DFT code projects the states on free atoms' orbitals, made orthogonal by Löwdin's method, and our own script averages over energy, so counts and shares are approximate.", "A shell's centre is the mean energy of the middle 80% of its filled states, over all its element's atoms, and its marks are the means around their 10% and 90% points. Its count includes its share of the bonds, so a formally empty shell has one too.", "Energies are from the Fermi level, and states are counted down to −12 eV, or −17 for La 5d. A shell may have gaps between its marks, so its centre is a mean and needn't be a level. Weight in a distant band can pull a mark far out, and the centre too.", "Densities of states are of both spins, and are converged to about 5%, except beside narrow peaks and in dips. Those at the Fermi level are averaged over about 0.1 eV, so beside a steep edge they take in its tail.", "The rest of the states lies in shells that aren't named, such as most elements' outer s, or in no orbital, as between the atoms. Most metals' empty p shells aren't projected on, so their neighbours' counts and shares take in part of that weight.", "The d shell of La is wide enough to take in part of the neighbours' states, so its weight in the filled states and at the Fermi level can be too high.", "The f shell of La is empty in the free atom, so its count is mixed in from other states, and its weight in the filled states and at the Fermi level depends much on the projection.", "These states are calculated without spin–orbit coupling, which would split Pt 5d."], "values": {"filled_shells": {"La 5d": {"electrons_per_atom": 2.4, "centre_eV": -2.38, "lower_mark_eV": -4.5, "upper_mark_eV": -0.2}, "La 4f": {"electrons_per_atom": 0.2, "centre_eV": -2.15, "lower_mark_eV": -3.8, "upper_mark_eV": -0.1}, "Pt 5d": {"electrons_per_atom": 9.1, "centre_eV": -3.42, "lower_mark_eV": -4.1, "upper_mark_eV": -2.8}}, "states_at_the_fermi_level_per_eV_per_atom": 0.79, "mean_states_per_eV_per_atom_in_ranges_from_the_fermi_level": {"−1.5 to 0 eV": 0.45, "−0.3 to 0 eV": 0.67, "0 to 0.3 eV": 0.79, "0 to 1.5 eV": 0.7}, "shares_at_the_fermi_level_percent": {"La 5d": 53, "Pt 5d": 7, "La 4f": 6, "the rest": 34}, "states_at_the_fermi_level_per_eV_per_atom_of_its_element": {"La 5d": 1.24, "La 4f": 0.15, "Pt 5d": 0.17}}, "structure": {"cell": {"a": 7.653, "c": 4.175}, "sites": [["La", "3f", 0.4162, 0, 0], ["Mg", "3g", 0.7664, 0, 0.5], ["Pt", "1a", 0, 0, 0], ["Pt", "2d", "1/3", "2/3", 0.5]], "relaxed_in": "r²SCAN", "starting_structure": "a calculated one from the Open Quantum Materials Database"}, "ground_state": {"method": "r²SCAN", "program": "our DFT code", "energy_above_hull_meV_per_atom": 0, "magnetic_order": "none"}, "notes_on_the_results": {"notes": ["Within 1.5 eV of the Fermi level the density of states, per eV and atom and averaged over about 0.1 eV, is highest (0.99) at the upper end of that range. Within 1.5 eV of the Fermi level it is lowest (0.30) at −0.80 eV."]}, "run_times": {"this_property": ["Our DFT code, r²SCAN single point with density of states (9 atoms, 324 k-points, 1,600-point k-mesh for the density of states): 26 s on 16 vCPUs (AMD EPYC)."]}}